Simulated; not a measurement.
{"material": "amorphous Ti₀.₈Ga₀.₂O₁.₆₃N₀.₁₈ on 4H-SiC", "family": "amorphous insulators on GaN and silicon carbide", "design": {"channel": "4H-SiC", "host": "Ti", "guest": "Ga", "share": 0.2, "nitrogen": 0.1}, "what": "one periodic stack of amorphous Ti₀.₈Ga₀.₂O₁.₆₃N₀.₁₈ and 4H-SiC(0001), with two interfaces", "formula": "Ga7Ti28C120H24N7O68Si120", "method": "Quenched from the melt with the learned potential PET-MAD, and partly relaxed in r²SCAN with the channel's inner planes held. The barriers use this stack's line-up, HSE06 edges for the channel, and dielectric-dependent PBE0 edges for the vibrating glass. The channel is two mirrored halves, whose backs are capped with hydrogen and face each other across a gap.", "check_against_measurements": {"summary": "Barriers for holes were compared with 18 photoemission values from three groups, mostly of simple oxides on GaN. A change of insulator within one group's values was 0.63 eV off, against 1.03 eV for predicting no change, but among the metal oxides alone it was hardly better than predicting no change. Barriers for electrons failed the same check (1.6 eV off, no better than no change), and oxynitrides, the interface's own dipole and the other properties are unchecked.", "properties": {"barrier for holes": {"bar": "missed, with an error in a change of 0.63 eV, where 0.5 was allowed and predicting no change gives 1.03", "least_change_taken_as_resolved": "0.65 eV"}}, "failed": {"barrier for electrons": "an error in a change of 1.63 eV, against a bar of 0.50 and 1.60 for predicting no change"}}, "known_limit": "Against 12 measured cases on GaN and SiC, ten of this method's conduction edges were within about 0.8 eV, as often high as low. MgO's was about 3 eV too low, and that of an oxide of Al and Ti 1.5 eV too high. So a change in the barrier for electrons between insulators was no better than predicting none.", "caveats": ["By our own rule, a cell is partly crystallised if its cations' strongest Bragg peak is over half a perfect crystal's. Glassy ones have 0.15 to 0.4 of it, and some lie between.", "The hybrid's gaps of these glasses can miss those of real films by about 2 eV either way. Silica's is 9.9 eV against a measured 8.9 (Afanas'ev and Stesmans, 2000), and MgO's barriers on GaN are 2.3 eV for holes and 0.1 for electrons, against a measured 1.2 and 2.8 (Supardan and colleagues, 2019)."], "quench_ps": 13.8, "partly_crystallised": false, "strongest_bragg_peak_of_the_cations": 0.264, "barriers_ev": {"electrons": -0.735, "holes": 1.898}, "r2scan_gap_at_one_k_point_ev": 1.244, "largest_force_left_ev_angstrom": 0.353, "structure_from_learned_potential": {"lattice_angstrom": [[9.228, 5.328, 0.0], [-9.228, 5.328, 0.0], [0.0, 0.0, 42.827]], "sites_fractional": [["Si", 0.9982, 0.5008, 0.6406], ["Si", 0.1686, 0.8348, 0.6396], ["Si", 0.9987, 0.0044, 0.6405], ["Si", 0.1767, 0.3357, 0.6419], ["Si", 0.332, 0.666, 0.6412], ["Si", 0.3326, 0.1639, 0.638], ["Si", 0.5019, 0.5043, 0.6399], ["Si", 0.6708, 0.8331, 0.6413], ["Si", 0.5031, 0.0031, 0.6419], ["Si", 0.6685, 0.3348, 0.639], ["Si", 0.8319, 0.6634, 0.6397], ["Si", 0.8326, 0.1685, 0.6403], ["C", 0.1658, 0.6667, 0.6257], ["C", 0.3362, 0.9995, 0.6246], ["C", 0.1668, 0.1672, 0.6251], ["C", 0.335, 0.5019, 0.625], ["C", 0.5017, 0.8346, 0.6273], ["C", 0.4997, 0.3346, 0.6257], ["C", 0.6686, 0.6673, 0.6247], ["C", 0.833, 0.0022, 0.6254], ["C", 0.6668, 0.1672, 0.625], ["C", 0.8342, 0.5004, 0.624], ["C", 0.9996, 0.8352, 0.6267], ["C", 0.0049, 0.3347, 0.6276], ["Si", 0.1664, 0.6665, 0.5815], ["Si", 0.3343, 0.9997, 0.581], ["Si", 0.1663, 0.167, 0.5812], ["Si", 0.3334, 0.5003, 0.5814], ["Si", 0.5004, 0.8337, 0.5823], ["Si", 0.5, 0.3338, 0.5813], ["Si", 0.6667, 0.6668, 0.5811], ["Si", 0.8329, 0.0003, 0.5814], ["Si", 0.6663, 0.1662, 0.5812], ["Si", 0.8335, 0.5001, 0.5808], ["Si", 0.9997, 0.8337, 0.5817], ["Si", 0.0013, 0.3337, 0.5822], ["C", 0.1667, 0.5, 0.5665], ["C", 0.3333, 0.8333, 0.5665], ["C", 0.1667, 1.0, 0.5665], ["C", 0.3333, 0.3333, 0.5665], ["C", 0.5, 0.6667, 0.5665], ["C", 0.5, 0.1667, 0.5665], ["C", 0.6667, 0.5, 0.5665], ["C", 0.8333, 0.8333, 0.5665], ["C", 0.6667, 1.0, 0.5665], ["C", 0.8333, 0.3333, 0.5665], ["C", 0.0, 0.6667, 0.5665], ["C", 0.0, 0.1667, 0.5665], ["Si", 0.1667, 0.5, 0.5223], ["Si", 0.3333, 0.8333, 0.5223], ["Si", 0.1667, 1.0, 0.5223], ["Si", 0.3333, 0.3333, 0.5223], ["Si", 0.5, 0.6667, 0.5223], ["Si", 0.5, 0.1667, 0.5223], ["Si", 0.6667, 0.5, 0.5223], ["Si", 0.8333, 0.8333, 0.5223], ["Si", 0.6667, 1.0, 0.5223], ["Si", 0.8333, 0.3333, 0.5223], ["Si", 0.0, 0.6667, 0.5223], ["Si", 0.0, 0.1667, 0.5223], ["C", 0.1667, 0.6667, 0.5076], ["C", 0.3333, 0.0, 0.5076], ["C", 0.1667, 0.1667, 0.5076], ["C", 0.3333, 0.5, 0.5076], ["C", 0.5, 0.8333, 0.5076], ["C", 0.5, 0.3333, 0.5076], ["C", 0.6667, 0.6667, 0.5076], ["C", 0.8333, 0.0, 0.5076], ["C", 0.6667, 0.1667, 0.5076], ["C", 0.8333, 0.5, 0.5076], ["C", 0.0, 0.8333, 0.5076], ["C", 0.0, 0.3333, 0.5076], ["Si", 0.1667, 0.6667, 0.4635], ["Si", 0.3333, 0.0, 0.4635], ["Si", 0.1667, 0.1667, 0.4635], ["Si", 0.3333, 0.5, 0.4635], ["Si", 0.5, 0.8333, 0.4635], ["Si", 0.5, 0.3333, 0.4635], ["Si", 0.6667, 0.6667, 0.4635], ["Si", 0.8333, 0.0, 0.4635], ["Si", 0.6667, 0.1667, 0.4635], ["Si", 0.8333, 0.5, 0.4635], ["Si", 0.0, 0.8333, 0.4635], ["Si", 0.0, 0.3333, 0.4635], ["C", 1.0, 0.5, 0.4489], ["C", 0.1667, 0.8333, 0.4489], ["C", 0.0, 0.0, 0.4489], ["C", 0.1667, 0.3333, 0.4489], ["C", 0.3333, 0.6667, 0.4489], ["C", 0.3333, 0.1667, 0.4489], ["C", 0.5, 0.5, 0.4489], ["C", 0.6667, 0.8333, 0.4489], ["C", 0.5, 1.0, 0.4489], ["C", 0.6667, 0.3333, 0.4489], ["C", 0.8333, 0.6667, 0.4489], ["C", 0.8333, 0.1667, 0.4489], ["Si", 1.0, 0.5, 0.4047], ["Si", 0.1667, 0.8333, 0.4047], ["Si", 0.0, 0.0, 0.4047], ["Si", 0.1667, 0.3333, 0.4047], ["Si", 0.3333, 0.6667, 0.4047], ["Si", 0.3333, 0.1667, 0.4047], ["Si", 0.5, 0.5, 0.4047], ["Si", 0.6667, 0.8333, 0.4047], ["Si", 0.5, 1.0, 0.4047], ["Si", 0.6667, 0.3333, 0.4047], ["Si", 0.8333, 0.6667, 0.4047], ["Si", 0.8333, 0.1667, 0.4047], ["C", 0.1667, 0.6667, 0.39], ["C", 0.3333, 0.0, 0.39], ["C", 0.1667, 0.1667, 0.39], ["C", 0.3333, 0.5, 0.39], ["C", 0.5, 0.8333, 0.39], ["C", 0.5, 0.3333, 0.39], ["C", 0.6667, 0.6667, 0.39], ["C", 0.8333, 0.0, 0.39], ["C", 0.6667, 0.1667, 0.39], ["C", 0.8333, 0.5, 0.39], ["C", 0.0, 0.8333, 0.39], ["C", 0.0, 0.3333, 0.39], ["H", 0.1667, 0.6667, 0.365], ["H", 0.3333, 0.0, 0.365], ["H", 0.1667, 0.1667, 0.365], ["H", 0.3333, 0.5, 0.365], ["H", 0.5, 0.8333, 0.365], ["H", 0.5, 0.3333, 0.365], ["H", 0.6667, 0.6667, 0.365], ["H", 0.8333, 0.0, 0.365], ["H", 0.6667, 0.1667, 0.365], ["H", 0.8333, 0.5, 0.365], ["H", 0.0, 0.8333, 0.365], ["H", 0.0, 0.3333, 0.365], ["Si", 0.9969, 0.5012, 0.9998], ["Si", 0.1668, 0.8399, 0.0003], ["Si", 0.9967, 0.0044, 0.999], ["Si", 0.1616, 0.3341, 0.9997], ["Si", 0.3278, 0.6634, 0.0001], ["Si", 0.3352, 0.1714, 0.9983], ["Si", 0.4988, 0.5012, 0.0015], ["Si", 0.6628, 0.8341, 0.0014], ["Si", 0.4956, 0.0002, 0.9994], ["Si", 0.6668, 0.3367, 0.0002], ["Si", 0.8313, 0.6699, 0.9994], ["Si", 0.8303, 0.1702, 0.9999], ["C", 0.1647, 0.6692, 0.0138], ["C", 0.3334, 0.0045, 0.0147], ["C", 0.1658, 0.1688, 0.0134], ["C", 0.3295, 0.4994, 0.0146], ["C", 0.4949, 0.8324, 0.0142], ["C", 0.4998, 0.3351, 0.0149], ["C", 0.6649, 0.6688, 0.0152], ["C", 0.8296, 0.0019, 0.0148], ["C", 0.6626, 0.1667, 0.0143], ["C", 0.8324, 0.5038, 0.0147], ["C", 0.9985, 0.8372, 0.0141], ["C", 0.9977, 0.3351, 0.0153], ["Si", 0.1663, 0.667, 0.0585], ["Si", 0.3336, 0.0013, 0.0586], ["Si", 0.1665, 0.1668, 0.0581], ["Si", 0.3323, 0.4997, 0.0589], ["Si", 0.499, 0.8332, 0.0587], ["Si", 0.4999, 0.3331, 0.0588], ["Si", 0.6668, 0.667, 0.059], ["Si", 0.833, 0.0005, 0.0588], ["Si", 0.6658, 0.1665, 0.0585], ["Si", 0.8333, 0.5008, 0.0586], ["Si", 0.9998, 0.8342, 0.0584], ["Si", 0.9995, 0.3334, 0.0588], ["C", 0.1667, 0.5, 0.0734], ["C", 0.3333, 0.8333, 0.0734], ["C", 0.1667, 1.0, 0.0734], ["C", 0.3333, 0.3333, 0.0734], ["C", 0.5, 0.6667, 0.0734], ["C", 0.5, 0.1667, 0.0734], ["C", 0.6667, 0.5, 0.0734], ["C", 0.8333, 0.8333, 0.0734], ["C", 0.6667, 1.0, 0.0734], ["C", 0.8333, 0.3333, 0.0734], ["C", 0.0, 0.6667, 0.0734], ["C", 0.0, 0.1667, 0.0734], ["Si", 0.1667, 0.5, 0.1176], ["Si", 0.3333, 0.8333, 0.1176], ["Si", 0.1667, 1.0, 0.1176], ["Si", 0.3333, 0.3333, 0.1176], ["Si", 0.5, 0.6667, 0.1176], ["Si", 0.5, 0.1667, 0.1176], ["Si", 0.6667, 0.5, 0.1176], ["Si", 0.8333, 0.8333, 0.1176], ["Si", 0.6667, 1.0, 0.1176], ["Si", 0.8333, 0.3333, 0.1176], ["Si", 0.0, 0.6667, 0.1176], ["Si", 0.0, 0.1667, 0.1176], ["C", 0.1667, 0.6667, 0.1323], ["C", 0.3333, 0.0, 0.1323], ["C", 0.1667, 0.1667, 0.1323], ["C", 0.3333, 0.5, 0.1323], ["C", 0.5, 0.8333, 0.1323], ["C", 0.5, 0.3333, 0.1323], ["C", 0.6667, 0.6667, 0.1323], ["C", 0.8333, 0.0, 0.1323], ["C", 0.6667, 0.1667, 0.1323], ["C", 0.8333, 0.5, 0.1323], ["C", 0.0, 0.8333, 0.1323], ["C", 0.0, 0.3333, 0.1323], ["Si", 0.1667, 0.6667, 0.1764], ["Si", 0.3333, 0.0, 0.1764], ["Si", 0.1667, 0.1667, 0.1764], ["Si", 0.3333, 0.5, 0.1764], ["Si", 0.5, 0.8333, 0.1764], ["Si", 0.5, 0.3333, 0.1764], ["Si", 0.6667, 0.6667, 0.1764], ["Si", 0.8333, 0.0, 0.1764], ["Si", 0.6667, 0.1667, 0.1764], ["Si", 0.8333, 0.5, 0.1764], ["Si", 0.0, 0.8333, 0.1764], ["Si", 0.0, 0.3333, 0.1764], ["C", 1.0, 0.5, 0.1909], ["C", 0.1667, 0.8333, 0.1909], ["C", 0.0, 0.0, 0.1909], ["C", 0.1667, 0.3333, 0.1909], ["C", 0.3333, 0.6667, 0.1909], ["C", 0.3333, 0.1667, 0.1909], ["C", 0.5, 0.5, 0.1909], ["C", 0.6667, 0.8333, 0.1909], ["C", 0.5, 1.0, 0.1909], ["C", 0.6667, 0.3333, 0.1909], ["C", 0.8333, 0.6667, 0.1909], ["C", 0.8333, 0.1667, 0.1909], ["Si", 1.0, 0.5, 0.2352], ["Si", 0.1667, 0.8333, 0.2352], ["Si", 0.0, 0.0, 0.2352], ["Si", 0.1667, 0.3333, 0.2352], ["Si", 0.3333, 0.6667, 0.2352], ["Si", 0.3333, 0.1667, 0.2352], ["Si", 0.5, 0.5, 0.2352], ["Si", 0.6667, 0.8333, 0.2352], ["Si", 0.5, 1.0, 0.2352], ["Si", 0.6667, 0.3333, 0.2352], ["Si", 0.8333, 0.6667, 0.2352], ["Si", 0.8333, 0.1667, 0.2352], ["C", 0.1667, 0.6667, 0.2499], ["C", 0.3333, 0.0, 0.2499], ["C", 0.1667, 0.1667, 0.2499], ["C", 0.3333, 0.5, 0.2499], ["C", 0.5, 0.8333, 0.2499], ["C", 0.5, 0.3333, 0.2499], ["C", 0.6667, 0.6667, 0.2499], ["C", 0.8333, 0.0, 0.2499], ["C", 0.6667, 0.1667, 0.2499], ["C", 0.8333, 0.5, 0.2499], ["C", 0.0, 0.8333, 0.2499], ["C", 0.0, 0.3333, 0.2499], ["H", 0.1667, 0.6667, 0.2749], ["H", 0.3333, 0.0, 0.2749], ["H", 0.1667, 0.1667, 0.2749], ["H", 0.3333, 0.5, 0.2749], ["H", 0.5, 0.8333, 0.2749], ["H", 0.5, 0.3333, 0.2749], ["H", 0.6667, 0.6667, 0.2749], ["H", 0.8333, 0.0, 0.2749], ["H", 0.6667, 0.1667, 0.2749], ["H", 0.8333, 0.5, 0.2749], ["H", 0.0, 0.8333, 0.2749], ["H", 0.0, 0.3333, 0.2749], ["O", 0.228, 0.2036, 0.7915], ["Ti", 0.1287, 0.76, 0.8908], ["O", 0.8163, 0.1689, 0.6784], ["Ti", 0.1507, 0.6415, 0.7469], ["O", 0.0885, 0.2099, 0.7331], ["Ti", 0.418, 0.9411, 0.7702], ["O", 0.8293, 0.8037, 0.9009], ["O", 0.9738, 0.5921, 0.7365], ["N", 0.836, 0.1915, 0.9601], ["O", 0.8572, 0.6356, 0.8006], ["O", 0.7363, 0.4964, 0.8552], ["O", 0.2151, 0.3392, 0.6799], ["Ti", 0.0531, 0.4311, 0.8724], ["O", 0.5781, 0.2464, 0.8362], ["O", 0.3201, 0.1454, 0.6762], ["O", 0.9781, 0.7619, 0.8606], ["Ti", 0.2701, 0.2765, 0.8738], ["Ti", 0.2468, 0.2026, 0.7111], ["O", 0.397, 0.2141, 0.8977], ["O", 0.4088, 0.1544, 0.7297], ["O", 0.3295, 0.6564, 0.9604], ["O", 0.7192, 0.3088, 0.7301], ["N", 0.9733, 0.0133, 0.9593], ["O", 0.3777, 0.6804, 0.8415], ["O", 0.8212, 0.3731, 0.7952], ["O", 0.1381, 0.0133, 0.7252], ["O", 0.1815, 0.0893, 0.8489], ["O", 0.755, 0.0769, 0.8018], ["Ga", 0.2078, 0.4941, 0.9316], ["O", 0.5037, 0.7668, 0.9038], ["O", 0.5058, 0.5212, 0.6781], ["N", 0.5493, 0.364, 0.7849], ["O", 0.3785, 0.0424, 0.7982], ["O", 0.1748, 0.6696, 0.7908], ["Ti", 0.6848, 0.1351, 0.709], ["O", 0.8178, 0.6429, 0.6781], ["O", 0.3193, 0.4098, 0.9109], ["O", 0.4934, 0.4937, 0.9636], ["Ti", 0.8273, 0.488, 0.7038], ["O", 0.9274, 0.9895, 0.7763], ["Ga", 0.4982, 0.6562, 0.7702], ["Ti", 0.5877, 0.3127, 0.8771], ["O", 0.6913, 0.8289, 0.6786], ["O", 0.849, 0.8049, 0.7313], ["N", 0.7006, 0.2528, 0.8995], ["O", 0.9745, 0.5004, 0.6785], ["Ti", 0.4151, 0.8095, 0.8733], ["O", 0.4815, 0.9803, 0.9607], ["Ti", 0.0676, 0.7234, 0.8243], ["Ti", 0.7197, 0.4405, 0.8114], ["Ti", 0.97, 0.158, 0.9343], ["O", 0.9929, 0.4952, 0.9618], ["O", 0.6533, 0.8293, 0.9621], ["Ti", 0.2387, 0.5437, 0.8176], ["O", 0.285, 0.8415, 0.7374], ["O", 0.6831, 0.3446, 0.9621], ["O", 0.8899, 0.2569, 0.8534], ["Ga", 0.3506, 0.5283, 0.7033], ["O", 0.2263, 0.8124, 0.8515], ["O", 0.5685, 0.9804, 0.861], ["N", 0.3486, 0.1789, 0.9579], ["O", 0.6903, 0.7641, 0.7837], ["Ti", 0.4118, 0.2237, 0.8114], ["O", 0.9428, 0.5943, 0.9062], ["O", 0.6796, 0.5227, 0.727], ["O", 0.1511, 0.3353, 0.961], ["O", 0.8245, 0.6815, 0.9617], ["Ti", 0.8683, 0.7872, 0.7739], ["O", 0.9953, 0.0258, 0.6786], ["Ti", 0.7358, 0.1195, 0.8782], ["O", 0.3186, 0.651, 0.6787], ["O", 0.0668, 0.8769, 0.7987], ["Ti", 0.2019, 0.3465, 0.7657], ["Ga", 0.4895, 0.8269, 0.9419], ["O", 0.1821, 0.863, 0.9623], ["Ti", 0.328, 0.9841, 0.7022], ["N", 0.505, 0.0197, 0.6833], ["Ga", 0.8222, 0.8352, 0.9431], ["Ti", 0.2887, 0.0024, 0.9335], ["Ti", 0.805, 0.6192, 0.8896], ["Ti", 0.707, 0.9621, 0.7703], ["O", 0.0419, 0.5434, 0.8412], ["O", 0.5856, 0.0479, 0.7504], ["O", 0.679, 0.3392, 0.6768], ["Ti", 0.4458, 0.3635, 0.9323], ["O", 0.0713, 0.3458, 0.7943], ["O", 0.6235, 0.4715, 0.9075], ["O", 0.4959, 0.8286, 0.7823], ["O", 0.9196, 0.9869, 0.8409], ["O", 0.2096, 0.5109, 0.7371], ["O", 0.1938, 0.6078, 0.8972], ["Ga", 0.8879, 0.2618, 0.8101], ["Ti", 0.5527, 0.341, 0.7416], ["O", 0.0877, 0.1477, 0.8972], ["O", 0.1849, 0.8477, 0.6776], ["Ti", 0.0691, 0.0424, 0.8107], ["O", 0.412, 0.347, 0.8455], ["N", 0.3478, 0.5072, 0.7904], ["Ti", 0.8301, 0.3418, 0.9387], ["O", 0.1855, 0.3969, 0.8542], ["O", 0.1241, 0.9238, 0.9067], ["O", 0.5161, 0.6645, 0.7282], ["O", 0.817, 0.0475, 0.9051], ["Ga", 0.6724, 0.6745, 0.7029], ["O", 0.7926, 0.0416, 0.731], ["Ti", 0.9559, 0.0084, 0.7203], ["O", 0.3682, 0.369, 0.7347], ["O", 0.3329, 0.8838, 0.907], ["O", 0.008, 0.3517, 0.9134], ["Ti", 0.996, 0.9701, 0.8771]]}, "structure_after_r2scan": {"lattice_angstrom": [[9.228, 5.328, 0.0], [-9.228, 5.328, 0.0], [0.0, 0.0, 42.827]], "sites_fractional": [["Si", 0.9981, 0.5001, 0.64], ["Si", 0.1681, 0.8331, 0.639], ["Si", 0.0013, 0.002, 0.6417], ["Si", 0.1736, 0.3354, 0.6405], ["Si", 0.3324, 0.6668, 0.6396], ["Si", 0.3352, 0.1642, 0.638], ["Si", 0.4993, 0.5005, 0.6383], ["Si", 0.67, 0.8298, 0.6407], ["Si", 0.5006, 0.0, 0.6402], ["Si", 0.6682, 0.3314, 0.6395], ["Si", 0.8321, 0.6621, 0.6392], ["Si", 0.83, 0.1643, 0.6409], ["C", 0.1653, 0.6657, 0.6251], ["C", 0.3341, 0.9984, 0.6241], ["C", 0.1677, 0.1663, 0.6257], ["C", 0.3335, 0.5008, 0.6244], ["C", 0.5023, 0.8332, 0.6263], ["C", 0.5012, 0.3331, 0.6254], ["C", 0.6676, 0.6643, 0.6243], ["C", 0.8349, 0.0005, 0.6264], ["C", 0.6668, 0.1657, 0.6247], ["C", 0.833, 0.498, 0.6243], ["C", 0.9994, 0.8335, 0.6266], ["C", 0.0019, 0.3323, 0.6276], ["Si", 0.1662, 0.6664, 0.5811], ["Si", 0.3337, 0.9996, 0.5807], ["Si", 0.1663, 0.1665, 0.5813], ["Si", 0.3331, 0.5001, 0.5808], ["Si", 0.5008, 0.8336, 0.5817], ["Si", 0.5006, 0.3334, 0.581], ["Si", 0.6668, 0.6662, 0.5808], ["Si", 0.8335, 0.0001, 0.5818], ["Si", 0.6665, 0.1661, 0.581], ["Si", 0.833, 0.4995, 0.5808], ["Si", 0.9995, 0.8336, 0.5816], ["Si", 0.0004, 0.333, 0.582], ["C", 0.1667, 0.5, 0.5665], ["C", 0.3333, 0.8333, 0.5665], ["C", 0.1667, 1.0, 0.5665], ["C", 0.3333, 0.3333, 0.5665], ["C", 0.5, 0.6667, 0.5665], ["C", 0.5, 0.1667, 0.5665], ["C", 0.6667, 0.5, 0.5665], ["C", 0.8333, 0.8333, 0.5665], ["C", 0.6667, 1.0, 0.5665], ["C", 0.8333, 0.3333, 0.5665], ["C", 0.0, 0.6667, 0.5665], ["C", 0.0, 0.1667, 0.5665], ["Si", 0.1667, 0.5, 0.5223], ["Si", 0.3333, 0.8333, 0.5223], ["Si", 0.1667, 1.0, 0.5223], ["Si", 0.3333, 0.3333, 0.5223], ["Si", 0.5, 0.6667, 0.5223], ["Si", 0.5, 0.1667, 0.5223], ["Si", 0.6667, 0.5, 0.5223], ["Si", 0.8333, 0.8333, 0.5223], ["Si", 0.6667, 1.0, 0.5223], ["Si", 0.8333, 0.3333, 0.5223], ["Si", 0.0, 0.6667, 0.5223], ["Si", 0.0, 0.1667, 0.5223], ["C", 0.1667, 0.6667, 0.5076], ["C", 0.3333, 0.0, 0.5076], ["C", 0.1667, 0.1667, 0.5076], ["C", 0.3333, 0.5, 0.5076], ["C", 0.5, 0.8333, 0.5076], ["C", 0.5, 0.3333, 0.5076], ["C", 0.6667, 0.6667, 0.5076], ["C", 0.8333, 0.0, 0.5076], ["C", 0.6667, 0.1667, 0.5076], ["C", 0.8333, 0.5, 0.5076], ["C", 0.0, 0.8333, 0.5076], ["C", 0.0, 0.3333, 0.5076], ["Si", 0.1667, 0.6667, 0.4635], ["Si", 0.3333, 0.0, 0.4635], ["Si", 0.1667, 0.1667, 0.4635], ["Si", 0.3333, 0.5, 0.4635], ["Si", 0.5, 0.8333, 0.4635], ["Si", 0.5, 0.3333, 0.4635], ["Si", 0.6667, 0.6667, 0.4635], ["Si", 0.8333, 0.0, 0.4635], ["Si", 0.6667, 0.1667, 0.4635], ["Si", 0.8333, 0.5, 0.4635], ["Si", 0.0, 0.8333, 0.4635], ["Si", 0.0, 0.3333, 0.4635], ["C", 1.0, 0.5, 0.4489], ["C", 0.1667, 0.8333, 0.4489], ["C", 0.0, 0.0, 0.4489], ["C", 0.1667, 0.3333, 0.4489], ["C", 0.3333, 0.6667, 0.4489], ["C", 0.3333, 0.1667, 0.4489], ["C", 0.5, 0.5, 0.4489], ["C", 0.6667, 0.8333, 0.4489], ["C", 0.5, 1.0, 0.4489], ["C", 0.6667, 0.3333, 0.4489], ["C", 0.8333, 0.6667, 0.4489], ["C", 0.8333, 0.1667, 0.4489], ["Si", 1.0, 0.5, 0.4047], ["Si", 0.1667, 0.8333, 0.4047], ["Si", 0.0, 0.0, 0.4047], ["Si", 0.1667, 0.3333, 0.4047], ["Si", 0.3333, 0.6667, 0.4047], ["Si", 0.3333, 0.1667, 0.4047], ["Si", 0.5, 0.5, 0.4047], ["Si", 0.6667, 0.8333, 0.4047], ["Si", 0.5, 1.0, 0.4047], ["Si", 0.6667, 0.3333, 0.4047], ["Si", 0.8333, 0.6667, 0.4047], ["Si", 0.8333, 0.1667, 0.4047], ["C", 0.1667, 0.6667, 0.39], ["C", 0.3333, 0.0, 0.39], ["C", 0.1667, 0.1667, 0.39], ["C", 0.3333, 0.5, 0.39], ["C", 0.5, 0.8333, 0.39], ["C", 0.5, 0.3333, 0.39], ["C", 0.6667, 0.6667, 0.39], ["C", 0.8333, 0.0, 0.39], ["C", 0.6667, 0.1667, 0.39], ["C", 0.8333, 0.5, 0.39], ["C", 0.0, 0.8333, 0.39], ["C", 0.0, 0.3333, 0.39], ["H", 0.1667, 0.6667, 0.365], ["H", 0.3333, 0.0, 0.365], ["H", 0.1667, 0.1667, 0.365], ["H", 0.3333, 0.5, 0.365], ["H", 0.5, 0.8333, 0.365], ["H", 0.5, 0.3333, 0.365], ["H", 0.6667, 0.6667, 0.365], ["H", 0.8333, 0.0, 0.365], ["H", 0.6667, 0.1667, 0.365], ["H", 0.8333, 0.5, 0.365], ["H", 0.0, 0.8333, 0.365], ["H", 0.0, 0.3333, 0.365], ["Si", 0.9975, 0.4994, 0.0004], ["Si", 0.1681, 0.8372, 0.0006], ["Si", 0.9979, 0.0016, 0.9992], ["Si", 0.1642, 0.3326, 1.0], ["Si", 0.3305, 0.6619, 0.9999], ["Si", 0.337, 0.1687, 0.9992], ["Si", 0.5005, 0.4997, 0.0016], ["Si", 0.6642, 0.8332, 0.0008], ["Si", 0.4976, 0.9988, 1.0], ["Si", 0.6676, 0.335, 0.9998], ["Si", 0.8321, 0.6683, 0.9993], ["Si", 0.8329, 0.169, 0.0001], ["C", 0.1664, 0.6673, 0.0136], ["C", 0.3346, 0.0019, 0.0152], ["C", 0.1672, 0.1669, 0.0135], ["C", 0.3316, 0.4983, 0.0147], ["C", 0.4967, 0.8313, 0.0141], ["C", 0.5014, 0.3339, 0.0151], ["C", 0.6659, 0.668, 0.015], ["C", 0.8309, 0.0004, 0.0147], ["C", 0.6644, 0.166, 0.0141], ["C", 0.8326, 0.502, 0.0146], ["C", 0.9998, 0.8349, 0.0141], ["C", 0.0, 0.3341, 0.0154], ["Si", 0.1665, 0.6666, 0.0585], ["Si", 0.3338, 0.0008, 0.0589], ["Si", 0.1667, 0.1664, 0.0582], ["Si", 0.3326, 0.4995, 0.0589], ["Si", 0.4992, 0.8328, 0.0587], ["Si", 0.5004, 0.333, 0.0589], ["Si", 0.6668, 0.6669, 0.0589], ["Si", 0.833, 0.0002, 0.0587], ["Si", 0.666, 0.1664, 0.0585], ["Si", 0.833, 0.5004, 0.0586], ["Si", 0.9999, 0.8337, 0.0584], ["Si", 0.9999, 0.3332, 0.0589], ["C", 0.1667, 0.5, 0.0734], ["C", 0.3333, 0.8333, 0.0734], ["C", 0.1667, 1.0, 0.0734], ["C", 0.3333, 0.3333, 0.0734], ["C", 0.5, 0.6667, 0.0734], ["C", 0.5, 0.1667, 0.0734], ["C", 0.6667, 0.5, 0.0734], ["C", 0.8333, 0.8333, 0.0734], ["C", 0.6667, 1.0, 0.0734], ["C", 0.8333, 0.3333, 0.0734], ["C", 0.0, 0.6667, 0.0734], ["C", 0.0, 0.1667, 0.0734], ["Si", 0.1667, 0.5, 0.1176], ["Si", 0.3333, 0.8333, 0.1176], ["Si", 0.1667, 1.0, 0.1176], ["Si", 0.3333, 0.3333, 0.1176], ["Si", 0.5, 0.6667, 0.1176], ["Si", 0.5, 0.1667, 0.1176], ["Si", 0.6667, 0.5, 0.1176], ["Si", 0.8333, 0.8333, 0.1176], ["Si", 0.6667, 1.0, 0.1176], ["Si", 0.8333, 0.3333, 0.1176], ["Si", 0.0, 0.6667, 0.1176], ["Si", 0.0, 0.1667, 0.1176], ["C", 0.1667, 0.6667, 0.1323], ["C", 0.3333, 0.0, 0.1323], ["C", 0.1667, 0.1667, 0.1323], ["C", 0.3333, 0.5, 0.1323], ["C", 0.5, 0.8333, 0.1323], ["C", 0.5, 0.3333, 0.1323], ["C", 0.6667, 0.6667, 0.1323], ["C", 0.8333, 0.0, 0.1323], ["C", 0.6667, 0.1667, 0.1323], ["C", 0.8333, 0.5, 0.1323], ["C", 0.0, 0.8333, 0.1323], ["C", 0.0, 0.3333, 0.1323], ["Si", 0.1667, 0.6667, 0.1764], ["Si", 0.3333, 0.0, 0.1764], ["Si", 0.1667, 0.1667, 0.1764], ["Si", 0.3333, 0.5, 0.1764], ["Si", 0.5, 0.8333, 0.1764], ["Si", 0.5, 0.3333, 0.1764], ["Si", 0.6667, 0.6667, 0.1764], ["Si", 0.8333, 0.0, 0.1764], ["Si", 0.6667, 0.1667, 0.1764], ["Si", 0.8333, 0.5, 0.1764], ["Si", 0.0, 0.8333, 0.1764], ["Si", 0.0, 0.3333, 0.1764], ["C", 1.0, 0.5, 0.1909], ["C", 0.1667, 0.8333, 0.1909], ["C", 0.0, 0.0, 0.1909], ["C", 0.1667, 0.3333, 0.1909], ["C", 0.3333, 0.6667, 0.1909], ["C", 0.3333, 0.1667, 0.1909], ["C", 0.5, 0.5, 0.1909], ["C", 0.6667, 0.8333, 0.1909], ["C", 0.5, 1.0, 0.1909], ["C", 0.6667, 0.3333, 0.1909], ["C", 0.8333, 0.6667, 0.1909], ["C", 0.8333, 0.1667, 0.1909], ["Si", 1.0, 0.5, 0.2352], ["Si", 0.1667, 0.8333, 0.2352], ["Si", 0.0, 0.0, 0.2352], ["Si", 0.1667, 0.3333, 0.2352], ["Si", 0.3333, 0.6667, 0.2352], ["Si", 0.3333, 0.1667, 0.2352], ["Si", 0.5, 0.5, 0.2352], ["Si", 0.6667, 0.8333, 0.2352], ["Si", 0.5, 1.0, 0.2352], ["Si", 0.6667, 0.3333, 0.2352], ["Si", 0.8333, 0.6667, 0.2352], ["Si", 0.8333, 0.1667, 0.2352], ["C", 0.1667, 0.6667, 0.2499], ["C", 0.3333, 0.0, 0.2499], ["C", 0.1667, 0.1667, 0.2499], ["C", 0.3333, 0.5, 0.2499], ["C", 0.5, 0.8333, 0.2499], ["C", 0.5, 0.3333, 0.2499], ["C", 0.6667, 0.6667, 0.2499], ["C", 0.8333, 0.0, 0.2499], ["C", 0.6667, 0.1667, 0.2499], ["C", 0.8333, 0.5, 0.2499], ["C", 0.0, 0.8333, 0.2499], ["C", 0.0, 0.3333, 0.2499], ["H", 0.1667, 0.6667, 0.2749], ["H", 0.3333, 0.0, 0.2749], ["H", 0.1667, 0.1667, 0.2749], ["H", 0.3333, 0.5, 0.2749], ["H", 0.5, 0.8333, 0.2749], ["H", 0.5, 0.3333, 0.2749], ["H", 0.6667, 0.6667, 0.2749], ["H", 0.8333, 0.0, 0.2749], ["H", 0.6667, 0.1667, 0.2749], ["H", 0.8333, 0.5, 0.2749], ["H", 0.0, 0.8333, 0.2749], ["H", 0.0, 0.3333, 0.2749], ["O", 0.2637, 0.1931, 0.7931], ["Ti", 0.1535, 0.745, 0.8928], ["O", 0.8058, 0.1582, 0.6792], ["Ti", 0.1761, 0.6413, 0.7487], ["O", 0.1047, 0.2029, 0.7354], ["Ti", 0.4685, 0.9749, 0.7624], ["O", 0.8564, 0.8012, 0.9011], ["O", 0.9978, 0.5867, 0.7369], ["N", 0.8407, 0.1889, 0.96], ["O", 0.891, 0.6268, 0.8021], ["O", 0.7597, 0.4925, 0.8554], ["O", 0.2088, 0.3438, 0.6791], ["Ti", 0.0749, 0.4123, 0.8731], ["O", 0.6158, 0.242, 0.8362], ["O", 0.3367, 0.1563, 0.6766], ["O", 0.007, 0.7481, 0.8618], ["Ti", 0.2926, 0.2634, 0.876], ["Ti", 0.2474, 0.2198, 0.7067], ["O", 0.421, 0.2067, 0.8998], ["O", 0.4757, 0.1328, 0.7324], ["O", 0.3363, 0.6525, 0.9603], ["O", 0.7463, 0.3315, 0.7313], ["N", 0.977, 0.008, 0.9592], ["O", 0.4042, 0.6663, 0.8405], ["O", 0.8553, 0.3611, 0.7947], ["O", 0.1968, 0.0365, 0.7247], ["O", 0.2108, 0.0773, 0.8516], ["O", 0.7871, 0.0612, 0.8014], ["Ga", 0.2369, 0.4851, 0.9319], ["O", 0.5228, 0.7509, 0.9041], ["O", 0.4951, 0.5089, 0.6768], ["N", 0.5863, 0.3655, 0.7859], ["O", 0.4227, 0.0445, 0.7958], ["O", 0.1918, 0.647, 0.7927], ["Ti", 0.6637, 0.1532, 0.7038], ["O", 0.8183, 0.6414, 0.6779], ["O", 0.3407, 0.3955, 0.9121], ["O", 0.4982, 0.4893, 0.9635], ["Ti", 0.8496, 0.5031, 0.7064], ["O", 0.972, 0.981, 0.7777], ["Ga", 0.5176, 0.6561, 0.7687], ["Ti", 0.6072, 0.3122, 0.8769], ["O", 0.6859, 0.816, 0.6778], ["O", 0.9273, 0.7934, 0.7355], ["N", 0.7152, 0.2472, 0.8992], ["O", 0.9764, 0.5005, 0.6778], ["Ti", 0.4381, 0.7924, 0.8727], ["O", 0.4826, 0.9793, 0.9609], ["Ti", 0.0979, 0.7104, 0.8254], ["Ti", 0.7575, 0.4315, 0.8121], ["Ti", 0.9736, 0.1506, 0.9343], ["O", 0.9878, 0.4899, 0.9625], ["O", 0.6558, 0.8307, 0.9615], ["Ti", 0.2617, 0.526, 0.818], ["O", 0.3054, 0.8418, 0.7374], ["O", 0.6782, 0.3391, 0.9612], ["O", 0.9111, 0.2406, 0.8539], ["Ga", 0.3512, 0.5404, 0.7014], ["O", 0.2532, 0.7951, 0.8539], ["O", 0.584, 0.9695, 0.8612], ["N", 0.3592, 0.1721, 0.9589], ["O", 0.7136, 0.7555, 0.7792], ["Ti", 0.4544, 0.22, 0.8122], ["O", 0.9645, 0.5867, 0.9073], ["O", 0.6869, 0.5256, 0.7264], ["O", 0.1578, 0.3311, 0.9612], ["O", 0.8251, 0.6788, 0.9616], ["Ti", 0.8995, 0.7799, 0.7767], ["O", 0.0151, 0.0188, 0.6804], ["Ti", 0.749, 0.1119, 0.8783], ["O", 0.3209, 0.66, 0.6772], ["O", 0.1078, 0.8659, 0.8011], ["Ti", 0.2307, 0.3219, 0.769], ["Ga", 0.4879, 0.8227, 0.9398], ["O", 0.1868, 0.8588, 0.9625], ["Ti", 0.3191, 0.9765, 0.703], ["N", 0.4965, 0.0177, 0.6805], ["Ga", 0.8223, 0.8315, 0.9425], ["Ti", 0.3146, 0.9974, 0.9362], ["Ti", 0.8294, 0.615, 0.8899], ["Ti", 0.732, 0.9536, 0.7678], ["O", 0.0652, 0.5248, 0.8424], ["O", 0.6539, 0.0617, 0.7457], ["O", 0.6784, 0.3277, 0.6781], ["Ti", 0.4735, 0.3547, 0.9347], ["O", 0.1009, 0.324, 0.7971], ["O", 0.6464, 0.4688, 0.9073], ["O", 0.52, 0.8349, 0.7755], ["O", 0.9502, 0.9648, 0.8408], ["O", 0.2259, 0.5114, 0.736], ["O", 0.2165, 0.5904, 0.8976], ["Ga", 0.9137, 0.2442, 0.8106], ["Ti", 0.5767, 0.3403, 0.7424], ["O", 0.0996, 0.1363, 0.8974], ["O", 0.183, 0.8449, 0.6772], ["Ti", 0.1037, 0.0281, 0.8129], ["O", 0.4404, 0.33, 0.8477], ["N", 0.3709, 0.4997, 0.7888], ["Ti", 0.8378, 0.3398, 0.9391], ["O", 0.2126, 0.3814, 0.8554], ["O", 0.1587, 0.9175, 0.906], ["O", 0.5184, 0.6524, 0.7264], ["O", 0.8207, 0.0379, 0.9066], ["Ga", 0.6609, 0.6553, 0.6993], ["O", 0.8198, 0.9785, 0.7298], ["Ti", 0.9872, 0.9845, 0.7238], ["O", 0.3851, 0.3412, 0.7342], ["O", 0.3574, 0.8638, 0.9103], ["O", 0.0158, 0.3419, 0.9139], ["Ti", 0.0305, 0.9593, 0.8782]]}, "definitions": "The barrier for holes is the channel's valence edge less the insulator's, and that for electrons is the insulator's conduction edge less the channel's. By our own rule, the glass's valence edge passes over one filled level for every 20 anions, which in oxides usually puts it 0.2 to 0.7 eV under the highest, and with nitrogen can put it further. Its conduction edge passes over up to as many empty levels that are spread over fewer than ten atoms.", "run_times": ["r²SCAN and HSE06 on the channel's crystal (8 atoms): 8 s on 16 vCPUs (Intel Xeon).", "melt, quench and vibrations of the glass with PET-MAD, 6 runs (112 atoms): 2,235 to 2,760 s each on 4 vCPUs (AMD EPYC).", "r²SCAN relaxation of the glass in the DFT code, 6 runs (112 atoms): 263 to 817 s each on 16 vCPUs (Intel Xeon).", "levels of the glass in the DFT code, once with HSE06 and twice with dielectric-dependent PBE0, 6 runs (112 atoms): 540 to 1,491 s each on 16 vCPUs (Intel Xeon).", "melt and quench of the insulator on the channel with PET-MAD, 10 runs (278 atoms): 1,010 to 2,592 s each on 16 vCPUs (AMD EPYC).", "r²SCAN relaxation of the stack in the DFT code, 10 runs (374 atoms): 169 to 728 s each on 16 vCPUs (Intel Xeon)."]}